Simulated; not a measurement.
{"formula": "Sr2GaBiAs", "space_group": "P2_1/m", "property": "optical response and colour of a metal", "method": {"name": "r²SCAN+rVV10", "program": "dft", "known_error": "In our tests on 21 metals, its reflectance near 633 nm missed the measured one by 4 percentage points in the median, but by 19 to 28 in copper, TiN and AuAl₂, and in an earlier test by 38 in VN."}, "notes": ["The spectrum is that of independent particles, without local fields or spin–orbit coupling. The free electrons' damping isn't calculated, but taken as 0.1 eV. The transitions between bands are smeared by 0.1 eV, and their lifetimes, which would smooth peaks and dips, are left out.", "A reflectance is a flat surface's at normal incidence, and the colour is that of its mirror reflection in daylight. They and ε are means over polarisations. The film is free-standing and has that mean ε, and the sunlight is AM1.5G. The sphere is far smaller than the wavelength, and a value for a range is a mean over photon energy. The dip is the lowest clear local minimum from 390 to 750 nm, and its place is only rough.", "The lowest plasmon is taken as the first energy at which ε₁ rises through zero with an ε₂ under 2, or under 5 if that zero is sharp. The strongest peak of energy loss can lie far higher. Over 8 eV ε₁ often grazes zero, so the plasmon can be many eV wide, and another zero could have counted. Its energy hasn't been tested against measurement."], "structure": {"cell": {"a": 7.464, "b": 4.524, "c": 9.85, "beta": 106.73}, "sites": [["Sr", "2e", 0.2227, 0.25, 0.4003], ["Sr", "2e", 0.2399, 0.25, 0.9866], ["Ga", "2e", 0.5076, 0.25, 0.7764], ["Bi", "2e", 0.7112, 0.25, 0.3105], ["As", "2e", 0.8371, 0.25, 0.8138]], "relaxed_in": "r²SCAN+rVV10", "starting_structure": "a calculated one from the Alexandria database"}, "values": {"unscreened_plasma_energy_of_free_electrons_eV": 2.34, "least_unscreened_plasma_energy_over_polarisations_eV": 0.68, "polarisation_of_plasmon_and_onset": "in the direction in which the crystal conducts best", "lowest_plasmon_eV": 11.76, "interband_onset_eV": null, "reflectance_percent": {"450 nm": 36, "550 nm": 32, "633 nm": 30, "650 nm": 31}, "permittivity_at_633_nm": {"ε1": 5.9, "ε2": 6.5}, "dip_in_reflectance": {"wavelength_nm": 620, "reflectance_percent": 29}, "interband_ε2": {"0.5 eV": 7.2, "0.75 eV": 3.4, "1 eV": 4.6, "1.25 eV": 6.0, "1.5 eV": 9.8, "2 eV": 6.2, "3 eV": 10, "5 eV": 7.9}, "colour_CIELAB": {"L*": 63, "a*": -1, "b*": -5, "C*": 5}, "sunlight_absorbed_by_an_opaque_piece_percent": 64, "daylight_through_a_10_nm_film_percent": 47, "width_of_hyperbolic_range_eV": 0.24, "absorption_of_a_small_sphere_in_water_um2_per_um3": {"400 to 700 nm": 12, "700 to 1350 nm": 5.4}, "mean_interband_ε2_from_800_to_2500_nm": 5.7}, "ground_state": {"method": "r²SCAN+rVV10", "program": "dft", "energy_above_hull_meV_per_atom": 97, "magnetic_order": "none"}, "notes_on_the_results": {"notes": ["The free electrons' plasma energy is 2.34 eV (3.6 along b, 1.6 at 4° from a and 0.7 nearly perpendicular to the ab plane). The plasmon is given for light polarised in the direction in which the crystal conducts best. That polarisation's ε₁ first rises through zero at 1.00 eV, but with an ε₂ of 10 that is too damped to count as a plasmon. The lowest zero that is sharp, or has little loss, is the plasmon at 11.76 eV.", "Up to 8 eV, the mean ε₂ of the transitions between bands has local peaks of 11 at 1.6 eV and 12 at 3.3 eV. For light polarised in the direction in which the crystal conducts best, the ε₂ of the transitions between bands is already over 1 at 0.3 eV, the lowest energy that is looked at, so no onset is given. A clear window, in which it stays under 1 just above the plasmon, is looked for only where the plasmon lies under 5 eV.", "At 633 nm, depending on the polarisation, the reflectance runs from 28 to 31%, a contrast of 4 points by the unrounded values.", "Between 0.5 and 5 eV, a small sphere of it in water absorbs with its most prominent peak at 1.88 eV, where its cross-section for each volume is 12 μm² per μm³ and ε is 2.3 + 8.4i for the polarisation that absorbs most. By 5 eV that cross-section has risen further, to 61. The sphere's plasmon needs ε₁ near −3.5 and a small ε₂.", "From 0.47 eV to 0.71 eV the crystal is hyperbolic: ε₁ is negative for one polarisation and positive for another, and in both larger in size than ε₂. The loss matters least at 0.56 eV, where ε is −28 + 12i along b and 6.9 + 2.3i at 8° from c. Its lower end is set by the positive ε₁, and just beyond it ε is 7.3 + 7.7i nearly perpendicular to the ab plane. Its upper end is set by the negative ε₁, and just beyond it ε is −8.2 + 9.1i along b."]}, "run_times": {"this_property": ["r²SCAN+rVV10 single point with independent-particle optics (10 atoms, 200 k-points, 100-point k-mesh for the optics, 170 bands, k·p interpolation between the k-points): 47 s on 16 vCPUs (AMD EPYC)."]}}